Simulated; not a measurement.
{"formula": "GdMnO3", "space_group": "Pnma", "property": "relaxed structure and ground state", "method": {"name": "r²SCAN", "program": "dft", "in_general": "The crystal is relaxed with density functional theory in a plane-wave PAW code, using r²SCAN, a meta-GGA functional, with spin. DFT starts from a learned potential's guess (PET-MAD or PET-OMat) where that lies near the starting structure, and from the starting structure too where the guess goes far. A few collinear magnetic orders are tried wherever a moment survives, and the relaxation keeps the starting symmetry unless such an order lowers it. All this is at 0 K, for perfectly ordered crystals, without zero-point energy, spin–orbit coupling, a Hubbard U or long-range dispersion forces."}, "structure": {"cell": {"a": 5.836, "b": 7.45, "c": 5.329}, "sites": [["Gd", "4c", 0.0788, 0.25, 0.4832], ["Mn", "4a", 0, 0, 0], ["O", "4c", 0.4681, 0.25, 0.6041], ["O", "8d", 0.1772, 0.5505, 0.7065]], "relaxed_in": "r²SCAN", "starting_structure": "a measured one from the Crystallography Open Database", "before_relaxation": {"space_group": "Pnma", "cell": {"a": 5.866, "b": 7.431, "c": 5.318}, "sites": [["Gd", "4c", 0.0807, 0.25, 0.4834], ["Mn", "4a", 0, 0, 0], ["O", "4c", 0.471, 0.25, 0.603], ["O", "8d", 0.1754, 0.5508, 0.7057]]}}, "values": {"volume_Å3_per_atom": 11.58, "density_g_per_cm3": 7.46, "formation_energy_eV_per_atom": -2.976, "cohesive_energy_eV_per_atom": 6.13, "band_gap_eV": 0.17, "least_direct_gap_eV": 0.17, "magnetic_order": "ferrimagnetic", "net_spin_moment_μB_per_formula_unit": 3.0, "largest_atomic_spin_moment_μB": 6.85}, "measured": ["Measured at an unlisted temperature: a = 5.866 Å, b = 7.431 Å and c = 5.318 Å (Mori et al., Materials Letters 54, 238, 2002; COD 1531806). The relaxed volume is 0.1% smaller. In the measured cell, the relaxed fractional coordinates put every atom within 0.02 Å of its measured place."], "notes_on_the_results": {"notes": ["Relaxed GdMnO₃: space group Pnma, 20 atoms in the primitive cell, 11.58 Å³ per atom, 7.46 g/cm³", "Neighbours: Gd has 8 O at 2.29 to 2.60 Å [1 more O at 3.20 Å]. Mn has 6 O (2 at 1.91, 2 at 1.95 and 2 at 2.21 Å) [MnO₆ octahedron, uneven bonds, angles 87 to 93°]. O1 has 2 Mn at 1.95 Å (145° apart) and 2 Gd at 2.29 and 2.36 Å. O2 has 2 Mn at 1.91 and 2.21 Å and 3 Gd (1 at 2.34, 1 at 2.53 and 1 at 2.60 Å). The shortest Gd–Mn distance is 3.09 Å, Mn–Mn 3.72 Å and Gd–Gd 3.83 Å.", "Formation energy: −2.976 eV per atom, from ferromagnetic hcp Gd (space group P6_3/mmc), antiferromagnetic δ-Mn (space group Im-3m, lower in r²SCAN than its usual form) and O₂ molecules.", "Magnetism: ferrimagnetic, with a net moment of 3.00 μB per formula unit (μ₀M = 0.604 T). Spins are opposed in all of the Gd–Mn pairs at 3.09 Å and in all at 3.21 Å. The pairs of Mn spins that O bridges at over 140° are Mn–O–Mn at 3.72 Å (145°) and 3.95 Å (146°). The moments within atomic spheres, whose radii are about 0.4 of each atom's shortest bond and so grow with it, are Gd 6.85, Mn −3.27, O1 −0.04, O2 −0.08 μB.", "This is the lowest state found from 37 collinear starts. On the structure relaxed from parallel spins, rougher runs with fewer k-points give the states these energies in meV per Gd or Mn atom, by the share of pairs that are opposed: this order (none of Mn–Mn at 3.72 Å, none at 3.95 Å, none of Gd–Gd at 3.84 Å, none at 4.07 Å and all of Gd–Mn at 3.09 Å), −13.8; none of Mn–Mn at 3.72 Å, none at 3.95 Å, half of Gd–Gd at 3.84 Å, half at 4.07 Å and 3/4 of Gd–Mn at 3.09 Å, −10.8; all of Mn–Mn at 3.72 Å, none at 3.95 Å, all of Gd–Gd at 3.84 Å, all at 4.07 Å and half of Gd–Mn at 3.09 Å, −10.1; parallel, 0; all of Mn–Mn at 3.72 Å, all at 3.95 Å, all of Gd–Gd at 3.84 Å, all at 4.07 Å and half of Gd–Mn at 3.09 Å, +11.6. With the full k-points, and relaxed only where that promised a gain, this state lies 13.8 meV per Gd or Mn atom below parallel spins. Relaxing this order promised next to no gain, so its structure is the one to which the parallel start relaxed. The list leaves out further states, from −9.8 up.", "Band gap (r²SCAN): 0.17 eV, direct, at a point near k = (0, 0, 0.2). Both edges belong to the minority spin. Here k is in the reciprocal axes of the conventional cell."]}, "run_times": {"this_calculation": ["r²SCAN single point, 6 runs (20 atoms, spin-polarised): from 36 s (54 k-points) to 51 s (72 k-points, light settings) on 4 vCPUs (Intel Xeon), summing to 4.4 min.", "r²SCAN single point, 38 runs (spin-polarised): from 6 s (20 atoms, 72 k-points, light settings) to 72 s (40 atoms, 96 k-points) on 16 vCPUs, summing to 11 min.", "r²SCAN relaxation, 2 runs (spin-polarised): 19 s (20 atoms, 72 k-points, 6 steps) and 1.9 min (40 atoms, 36 k-points, 5 steps) on 16 vCPUs (AMD EPYC).", "r²SCAN single point with band energies, 2 runs (20 atoms, 192 k-points, spin-polarised): 20 s (bands at 13 k-points) and 23 s (bands at 117 k-points) on 16 vCPUs (AMD EPYC).", "Together these used 4.0 vCPU-hours."]}}